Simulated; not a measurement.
{"material": "amorphous Zr₀.₆Ti₀.₄O₁.₂₂N₀.₅₂ on GaN", "family": "amorphous insulators on GaN and silicon carbide", "design": {"channel": "GaN", "host": "Zr", "guest": "Ti", "share": 0.4, "nitrogen": 0.3}, "what": "one periodic stack of amorphous Zr₀.₆Ti₀.₄O₁.₂₂N₀.₅₂ and GaN(0001), with two interfaces", "formula": "Ga120Ti16Zr24H18N144O53", "method": "Quenched from the melt with the learned potential PET-MAD, and partly relaxed in r²SCAN with the channel's inner planes held. The barriers use this stack's line-up, HSE06 edges for the channel, and dielectric-dependent PBE0 edges for the vibrating glass. The channel is two mirrored halves, whose backs are capped with hydrogen and face each other across a gap.", "check_against_measurements": {"summary": "Barriers for holes were compared with 18 photoemission values from three groups, mostly of simple oxides on GaN. A change of insulator within one group's values was 0.63 eV off, against 1.03 eV for predicting no change, but among the metal oxides alone it was hardly better than predicting no change. Barriers for electrons failed the same check (1.6 eV off, no better than no change), and oxynitrides, the interface's own dipole and the other properties are unchecked.", "properties": {"barrier for holes": {"bar": "missed, with an error in a change of 0.63 eV, where 0.5 was allowed and predicting no change gives 1.03", "least_change_taken_as_resolved": "0.65 eV"}}, "failed": {"barrier for electrons": "an error in a change of 1.63 eV, against a bar of 0.50 and 1.60 for predicting no change"}}, "known_limit": "Against 12 measured cases on GaN and SiC, ten of this method's conduction edges were within about 0.8 eV, as often high as low. MgO's was about 3 eV too low, and that of an oxide of Al and Ti 1.5 eV too high. So a change in the barrier for electrons between insulators was no better than predicting none.", "caveats": ["By our own rule, a cell is partly crystallised if its cations' strongest Bragg peak is over half a perfect crystal's. Glassy ones have 0.15 to 0.4 of it, and some lie between.", "The hybrid's gaps of these glasses can miss those of real films by about 2 eV either way. Silica's is 9.9 eV against a measured 8.9 (Afanas'ev and Stesmans, 2000), and MgO's barriers on GaN are 2.3 eV for holes and 0.1 for electrons, against a measured 1.2 and 2.8 (Supardan and colleagues, 2019)."], "against_photoemission": "This very pair wasn't compared. In the check's ZrO₂ on GaN, the insulator's conduction edge over the channel's valence edge is 0.32 eV below one group's measured value, and the barrier for holes is 0.75 eV above one group's measured value. Nitrogen moves the valence edge, and this design may miss by another amount.", "quench_ps": 13.8, "partly_crystallised": false, "strongest_bragg_peak_of_the_cations": 0.267, "barriers_ev": {"electrons": 0.801, "holes": -0.37}, "r2scan_gap_at_one_k_point_ev": 1.872, "largest_force_left_ev_angstrom": 0.203, "structure_from_learned_potential": {"lattice_angstrom": [[9.567, 5.524, 0.0], [-9.567, 5.524, 0.0], [0.0, 0.0, 44.648]], "sites_fractional": [["Ga", 0.0004, 0.5023, 0.6271], ["Ga", 0.1635, 0.8313, 0.6293], ["Ga", 0.9958, 0.9962, 0.6285], ["Ga", 0.1696, 0.3346, 0.6288], ["Ga", 0.3292, 0.6656, 0.6305], ["Ga", 0.3288, 0.1627, 0.6267], ["Ga", 0.5002, 0.4975, 0.6295], ["Ga", 0.6655, 0.8338, 0.6275], ["Ga", 0.4932, 0.9993, 0.6277], ["Ga", 0.6658, 0.3298, 0.6296], ["Ga", 0.8321, 0.6651, 0.6285], ["Ga", 0.8374, 0.1709, 0.6242], ["N", 0.1678, 0.6689, 0.6142], ["N", 0.3279, 0.9971, 0.6133], ["N", 0.1624, 0.1646, 0.6143], ["N", 0.3355, 0.5033, 0.615], ["N", 0.4961, 0.8323, 0.6151], ["N", 0.4995, 0.3292, 0.6146], ["N", 0.6645, 0.666, 0.6149], ["N", 0.8317, 0.9989, 0.6132], ["N", 0.6635, 0.1635, 0.6145], ["N", 0.8293, 0.4958, 0.6137], ["N", 0.9992, 0.8322, 0.6141], ["N", 0.0058, 0.3384, 0.6125], ["Ga", 0.1674, 0.6674, 0.5704], ["Ga", 0.3321, 0.9991, 0.5698], ["Ga", 0.1656, 0.1664, 0.5702], ["Ga", 0.3338, 0.501, 0.5709], ["Ga", 0.4989, 0.8327, 0.5706], ["Ga", 0.5006, 0.3331, 0.5705], ["Ga", 0.6664, 0.6662, 0.5706], ["Ga", 0.8334, 0.9992, 0.5696], ["Ga", 0.6657, 0.1667, 0.5701], ["Ga", 0.8327, 0.4993, 0.5702], ["Ga", 0.0002, 0.8332, 0.5704], ["Ga", 0.0019, 0.335, 0.5694], ["N", 0.0, 0.5, 0.5559], ["N", 0.1667, 0.8333, 0.5559], ["N", 0.0, 0.0, 0.5559], ["N", 0.1667, 0.3333, 0.5559], ["N", 0.3333, 0.6667, 0.5559], ["N", 0.3333, 0.1667, 0.5559], ["N", 0.5, 0.5, 0.5559], ["N", 0.6667, 0.8333, 0.5559], ["N", 0.5, 0.0, 0.5559], ["N", 0.6667, 0.3333, 0.5559], ["N", 0.8333, 0.6667, 0.5559], ["N", 0.8333, 0.1667, 0.5559], ["Ga", 0.0, 0.5, 0.5121], ["Ga", 0.1667, 0.8333, 0.5121], ["Ga", 0.0, 0.0, 0.5121], ["Ga", 0.1667, 0.3333, 0.5121], ["Ga", 0.3333, 0.6667, 0.5121], ["Ga", 0.3333, 0.1667, 0.5121], ["Ga", 0.5, 0.5, 0.5121], ["Ga", 0.6667, 0.8333, 0.5121], ["Ga", 0.5, 0.0, 0.5121], ["Ga", 0.6667, 0.3333, 0.5121], ["Ga", 0.8333, 0.6667, 0.5121], ["Ga", 0.8333, 0.1667, 0.5121], ["N", 0.1667, 0.6667, 0.4977], ["N", 0.3333, 1.0, 0.4977], ["N", 0.1667, 0.1667, 0.4977], ["N", 0.3333, 0.5, 0.4977], ["N", 0.5, 0.8333, 0.4977], ["N", 0.5, 0.3333, 0.4977], ["N", 0.6667, 0.6667, 0.4977], ["N", 0.8333, 1.0, 0.4977], ["N", 0.6667, 0.1667, 0.4977], ["N", 0.8333, 0.5, 0.4977], ["N", 0.0, 0.8333, 0.4977], ["N", 1.0, 0.3333, 0.4977], ["Ga", 0.1667, 0.6667, 0.4539], ["Ga", 0.3333, 1.0, 0.4539], ["Ga", 0.1667, 0.1667, 0.4539], ["Ga", 0.3333, 0.5, 0.4539], ["Ga", 0.5, 0.8333, 0.4539], ["Ga", 0.5, 0.3333, 0.4539], ["Ga", 0.6667, 0.6667, 0.4539], ["Ga", 0.8333, 1.0, 0.4539], ["Ga", 0.6667, 0.1667, 0.4539], ["Ga", 0.8333, 0.5, 0.4539], ["Ga", 0.0, 0.8333, 0.4539], ["Ga", 1.0, 0.3333, 0.4539], ["N", 0.0, 0.5, 0.4396], ["N", 0.1667, 0.8333, 0.4396], ["N", 0.0, 0.0, 0.4396], ["N", 0.1667, 0.3333, 0.4396], ["N", 0.3333, 0.6667, 0.4396], ["N", 0.3333, 0.1667, 0.4396], ["N", 0.5, 0.5, 0.4396], ["N", 0.6667, 0.8333, 0.4396], ["N", 0.5, 0.0, 0.4396], ["N", 0.6667, 0.3333, 0.4396], ["N", 0.8333, 0.6667, 0.4396], ["N", 0.8333, 0.1667, 0.4396], ["Ga", 0.0, 0.5, 0.3957], ["Ga", 0.1667, 0.8333, 0.3957], ["Ga", 0.0, 0.0, 0.3957], ["Ga", 0.1667, 0.3333, 0.3957], ["Ga", 0.3333, 0.6667, 0.3957], ["Ga", 0.3333, 0.1667, 0.3957], ["Ga", 0.5, 0.5, 0.3957], ["Ga", 0.6667, 0.8333, 0.3957], ["Ga", 0.5, 0.0, 0.3957], ["Ga", 0.6667, 0.3333, 0.3957], ["Ga", 0.8333, 0.6667, 0.3957], ["Ga", 0.8333, 0.1667, 0.3957], ["N", 0.1667, 0.6667, 0.3814], ["N", 0.3333, 1.0, 0.3814], ["N", 0.1667, 0.1667, 0.3814], ["N", 0.3333, 0.5, 0.3814], ["N", 0.5, 0.8333, 0.3814], ["N", 0.5, 0.3333, 0.3814], ["N", 0.6667, 0.6667, 0.3814], ["N", 0.8333, 1.0, 0.3814], ["N", 0.6667, 0.1667, 0.3814], ["N", 0.8333, 0.5, 0.3814], ["N", 0.0, 0.8333, 0.3814], ["N", 1.0, 0.3333, 0.3814], ["H", 0.3333, 1.0, 0.3586], ["H", 0.1667, 0.1667, 0.3586], ["H", 0.3333, 0.5, 0.3586], ["H", 0.5, 0.8333, 0.3586], ["H", 0.6667, 0.6667, 0.3586], ["H", 0.6667, 0.1667, 0.3586], ["H", 0.8333, 0.5, 0.3586], ["H", 0.0, 0.8333, 0.3586], ["H", 1.0, 0.3333, 0.3586], ["Ga", 0.9912, 0.5045, 0.9982], ["Ga", 0.164, 0.8348, 0.0001], ["Ga", 0.0057, 0.0047, 0.0019], ["Ga", 0.1695, 0.3358, 0.9988], ["Ga", 0.3244, 0.6657, 0.0001], ["Ga", 0.3324, 0.1698, 0.0001], ["Ga", 0.499, 0.5058, 0.9994], ["Ga", 0.6688, 0.8373, 0.9995], ["Ga", 0.4979, 0.0007, 0.9986], ["Ga", 0.6622, 0.3357, 1.0], ["Ga", 0.8335, 0.6738, 0.9998], ["Ga", 0.8338, 0.1695, 0.0076], ["N", 0.1594, 0.6652, 0.0148], ["N", 0.3339, 0.0023, 0.0137], ["N", 0.1687, 0.1713, 0.0154], ["N", 0.3314, 0.5035, 0.0147], ["N", 0.498, 0.8339, 0.0125], ["N", 0.4976, 0.3373, 0.0141], ["N", 0.6669, 0.672, 0.0142], ["N", 0.8354, 0.0031, 0.0151], ["N", 0.6647, 0.1682, 0.014], ["N", 0.827, 0.5027, 0.0142], ["N", 0.9988, 0.8353, 0.0152], ["N", 0.0006, 0.3395, 0.0126], ["Ga", 0.1658, 0.6664, 0.0581], ["Ga", 0.3331, 0.0002, 0.0578], ["Ga", 0.1676, 0.1677, 0.0585], ["Ga", 0.3335, 0.5006, 0.058], ["Ga", 0.4995, 0.833, 0.0574], ["Ga", 0.4993, 0.3341, 0.0579], ["Ga", 0.6667, 0.6669, 0.058], ["Ga", 0.8336, 0.9986, 0.0593], ["Ga", 0.6645, 0.1668, 0.0589], ["Ga", 0.8329, 0.5007, 0.0579], ["Ga", 0.9999, 0.8328, 0.0585], ["Ga", 0.0029, 0.3367, 0.0583], ["N", 0.0, 0.5, 0.0725], ["N", 0.1667, 0.8333, 0.0725], ["N", 0.0, 0.0, 0.0725], ["N", 0.1667, 0.3333, 0.0725], ["N", 0.3333, 0.6667, 0.0725], ["N", 0.3333, 0.1667, 0.0725], ["N", 0.5, 0.5, 0.0725], ["N", 0.6667, 0.8333, 0.0725], ["N", 0.5, 0.0, 0.0725], ["N", 0.6667, 0.3333, 0.0725], ["N", 0.8333, 0.6667, 0.0725], ["N", 0.8333, 0.1667, 0.0725], ["Ga", 0.0, 0.5, 0.1163], ["Ga", 0.1667, 0.8333, 0.1163], ["Ga", 0.0, 0.0, 0.1163], ["Ga", 0.1667, 0.3333, 0.1163], ["Ga", 0.3333, 0.6667, 0.1163], ["Ga", 0.3333, 0.1667, 0.1163], ["Ga", 0.5, 0.5, 0.1163], ["Ga", 0.6667, 0.8333, 0.1163], ["Ga", 0.5, 0.0, 0.1163], ["Ga", 0.6667, 0.3333, 0.1163], ["Ga", 0.8333, 0.6667, 0.1163], ["Ga", 0.8333, 0.1667, 0.1163], ["N", 0.1667, 0.6667, 0.1307], ["N", 0.3333, 1.0, 0.1307], ["N", 0.1667, 0.1667, 0.1307], ["N", 0.3333, 0.5, 0.1307], ["N", 0.5, 0.8333, 0.1307], ["N", 0.5, 0.3333, 0.1307], ["N", 0.6667, 0.6667, 0.1307], ["N", 0.8333, 1.0, 0.1307], ["N", 0.6667, 0.1667, 0.1307], ["N", 0.8333, 0.5, 0.1307], ["N", 0.0, 0.8333, 0.1307], ["N", 1.0, 0.3333, 0.1307], ["Ga", 0.1667, 0.6667, 0.1745], ["Ga", 0.3333, 1.0, 0.1745], ["Ga", 0.1667, 0.1667, 0.1745], ["Ga", 0.3333, 0.5, 0.1745], ["Ga", 0.5, 0.8333, 0.1745], ["Ga", 0.5, 0.3333, 0.1745], ["Ga", 0.6667, 0.6667, 0.1745], ["Ga", 0.8333, 1.0, 0.1745], ["Ga", 0.6667, 0.1667, 0.1745], ["Ga", 0.8333, 0.5, 0.1745], ["Ga", 0.0, 0.8333, 0.1745], ["Ga", 1.0, 0.3333, 0.1745], ["N", 0.0, 0.5, 0.1888], ["N", 0.1667, 0.8333, 0.1888], ["N", 0.0, 0.0, 0.1888], ["N", 0.1667, 0.3333, 0.1888], ["N", 0.3333, 0.6667, 0.1888], ["N", 0.3333, 0.1667, 0.1888], ["N", 0.5, 0.5, 0.1888], ["N", 0.6667, 0.8333, 0.1888], ["N", 0.5, 0.0, 0.1888], ["N", 0.6667, 0.3333, 0.1888], ["N", 0.8333, 0.6667, 0.1888], ["N", 0.8333, 0.1667, 0.1888], ["Ga", 0.0, 0.5, 0.2327], ["Ga", 0.1667, 0.8333, 0.2327], ["Ga", 0.0, 0.0, 0.2327], ["Ga", 0.1667, 0.3333, 0.2327], ["Ga", 0.3333, 0.6667, 0.2327], ["Ga", 0.3333, 0.1667, 0.2327], ["Ga", 0.5, 0.5, 0.2327], ["Ga", 0.6667, 0.8333, 0.2327], ["Ga", 0.5, 0.0, 0.2327], ["Ga", 0.6667, 0.3333, 0.2327], ["Ga", 0.8333, 0.6667, 0.2327], ["Ga", 0.8333, 0.1667, 0.2327], ["N", 0.1667, 0.6667, 0.247], ["N", 0.3333, 1.0, 0.247], ["N", 0.1667, 0.1667, 0.247], ["N", 0.3333, 0.5, 0.247], ["N", 0.5, 0.8333, 0.247], ["N", 0.5, 0.3333, 0.247], ["N", 0.6667, 0.6667, 0.247], ["N", 0.8333, 1.0, 0.247], ["N", 0.6667, 0.1667, 0.247], ["N", 0.8333, 0.5, 0.247], ["N", 0.0, 0.8333, 0.247], ["N", 1.0, 0.3333, 0.247], ["H", 0.3333, 1.0, 0.2699], ["H", 0.1667, 0.1667, 0.2699], ["H", 0.3333, 0.5, 0.2699], ["H", 0.5, 0.8333, 0.2699], ["H", 0.6667, 0.6667, 0.2699], ["H", 0.6667, 0.1667, 0.2699], ["H", 0.8333, 0.5, 0.2699], ["H", 0.0, 0.8333, 0.2699], ["H", 1.0, 0.3333, 0.2699], ["Ti", 0.8502, 0.5095, 0.6872], ["Zr", 0.3211, 0.5071, 0.7634], ["Zr", 0.9445, 0.3576, 0.757], ["O", 0.9484, 0.2112, 0.7187], ["Ti", 0.1689, 0.7857, 0.8265], ["O", 0.5279, 0.0128, 0.7835], ["Zr", 0.8744, 0.86, 0.8073], ["Zr", 0.1288, 0.6673, 0.9326], ["Ti", 0.0371, 0.1408, 0.7466], ["O", 0.1529, 0.8131, 0.96], ["O", 0.8273, 0.6887, 0.9574], ["O", 0.2411, 0.6431, 0.7477], ["O", 0.3044, 0.1378, 0.6691], ["O", 0.9459, 0.5226, 0.7773], ["O", 0.3156, 0.359, 0.9066], ["O", 0.5207, 0.7806, 0.8517], ["Zr", 0.1638, 0.6644, 0.7056], ["O", 0.0074, 0.8662, 0.8984], ["O", 0.6557, 0.0546, 0.7062], ["O", 0.7342, 0.654, 0.9013], ["O", 0.5183, 0.0153, 0.9568], ["O", 0.6611, 0.8603, 0.6694], ["O", 0.4532, 0.9929, 0.6692], ["N", 0.8809, 0.9447, 0.7286], ["Zr", 0.4042, 0.823, 0.7645], ["N", 0.53, 0.7699, 0.7366], ["Zr", 0.8952, 0.6863, 0.8674], ["N", 0.3446, 0.1544, 0.7812], ["Zr", 0.4346, 0.0868, 0.8126], ["O", 0.7459, 0.9254, 0.7827], ["N", 0.5025, 0.2763, 0.8408], ["O", 0.6908, 0.3253, 0.6722], ["O", 0.4992, 0.5349, 0.9591], ["Zr", 0.9472, 0.8174, 0.7011], ["Zr", 0.8134, 0.592, 0.7617], ["O", 0.785, 0.3949, 0.7253], ["Ti", 0.6042, 0.4828, 0.8124], ["N", 0.6289, 0.398, 0.7778], ["Zr", 0.7384, 0.0929, 0.7993], ["N", 0.5536, 0.0513, 0.8969], ["O", 0.3352, 0.1656, 0.9579], ["Ti", 0.6374, 0.7312, 0.878], ["N", 0.0591, 0.8485, 0.8417], ["Ti", 0.1137, 0.468, 0.8688], ["N", 0.008, 0.5064, 0.6698], ["N", 0.3186, 0.125, 0.8966], ["O", 0.4049, 0.4204, 0.7351], ["Ti", 0.3155, 0.003, 0.6934], ["O", 0.2319, 0.8257, 0.9019], ["O", 0.1532, 0.9241, 0.7213], ["Ti", 0.6216, 0.2392, 0.8675], ["Ti", 0.4055, 0.5802, 0.8291], ["Ti", 0.7033, 0.7915, 0.7503], ["N", 0.7575, 0.9298, 0.8994], ["Ti", 0.2003, 0.1979, 0.935], ["O", 0.1471, 0.1609, 0.8509], ["Zr", 0.8974, 0.4593, 0.822], ["O", 0.1875, 0.1596, 0.7298], ["O", 0.8771, 0.1942, 0.6647], ["N", 0.1939, 0.3323, 0.9573], ["O", 0.2868, 0.6476, 0.9586], ["N", 0.7039, 0.6794, 0.7844], ["Ti", 0.6448, 0.2221, 0.7102], ["N", 0.8402, 0.6551, 0.6701], ["Zr", 0.5008, 0.8465, 0.6953], ["Zr", 0.8279, 0.0288, 0.6932], ["O", 0.711, 0.8834, 0.9589], ["O", 0.3519, 0.8725, 0.72], ["Zr", 0.1628, 0.978, 0.7653], ["O", 0.0262, 0.0108, 0.9611], ["Zr", 0.8844, 0.8814, 0.9313], ["O", 0.0372, 0.1059, 0.9118], ["O", 0.6151, 0.3361, 0.9041], ["N", 0.1829, 0.3399, 0.6718], ["Zr", 0.7732, 0.5102, 0.9323], ["O", 0.6491, 0.3301, 0.9585], ["N", 0.2338, 0.439, 0.844], ["O", 0.9778, 0.7925, 0.7775], ["O", 0.7955, 0.3576, 0.8602], ["O", 0.2526, 0.873, 0.7881], ["N", 0.1266, 0.3324, 0.7684], ["O", 0.9531, 0.5131, 0.9573], ["O", 0.7898, 0.7991, 0.8515], ["Zr", 0.9353, 0.0857, 0.8743], ["N", 0.0757, 0.5965, 0.8442], ["Zr", 0.4848, 0.1588, 0.9293], ["O", 0.9784, 0.6496, 0.718], ["Ti", 0.0307, 0.348, 0.6854], ["O", 0.0816, 0.461, 0.719], ["N", 0.3309, 0.9302, 0.8469], ["Zr", 0.3453, 0.521, 0.9344], ["O", 0.5231, 0.5463, 0.8563], ["O", 0.7586, 0.1879, 0.7589], ["N", 0.9206, 0.2906, 0.8051], ["O", 0.981, 0.2806, 0.8731], ["O", 0.9584, 0.9686, 0.6697], ["Ti", 0.4596, 0.2964, 0.7563], ["Zr", 0.3431, 0.2933, 0.866], ["O", 0.1673, 0.8379, 0.6718], ["Zr", 0.0797, 0.2404, 0.8127], ["N", 0.7936, 0.5726, 0.828], ["Ti", 0.4997, 0.9379, 0.8614], ["O", 0.7627, 0.679, 0.7272], ["O", 0.8862, 0.0566, 0.829], ["N", 0.4199, 0.4668, 0.7992], ["N", 0.6134, 0.0915, 0.8375], ["O", 0.3738, 0.6788, 0.7965], ["N", 0.0427, 0.0598, 0.7845], ["N", 0.4689, 0.1931, 0.7196], ["O", 0.4979, 0.7171, 0.9108], ["Ti", 0.1981, 0.9437, 0.8815], ["O", 0.328, 0.6885, 0.6736], ["Zr", 0.3362, 0.3164, 0.6938], ["Zr", 0.5946, 0.9123, 0.9268], ["O", 0.937, 0.5865, 0.9039], ["O", 0.4828, 0.4551, 0.6694], ["O", 0.1911, 0.5424, 0.9048]]}, "structure_after_r2scan": {"lattice_angstrom": [[9.567, 5.524, 0.0], [-9.567, 5.524, 0.0], [0.0, 0.0, 44.648]], "sites_fractional": [["Ga", 0.0043, 0.5031, 0.6271], ["Ga", 0.166, 0.8319, 0.6294], ["Ga", 0.9978, 0.9971, 0.6289], ["Ga", 0.1726, 0.3359, 0.6293], ["Ga", 0.3327, 0.6675, 0.6303], ["Ga", 0.3301, 0.163, 0.6274], ["Ga", 0.5015, 0.4972, 0.6303], ["Ga", 0.6681, 0.836, 0.6276], ["Ga", 0.4963, 0.0012, 0.6278], ["Ga", 0.6689, 0.333, 0.6274], ["Ga", 0.8354, 0.666, 0.6285], ["Ga", 0.8398, 0.1714, 0.6249], ["N", 0.171, 0.6703, 0.6139], ["N", 0.3305, 0.9984, 0.6134], ["N", 0.1645, 0.1654, 0.6144], ["N", 0.3384, 0.5046, 0.6151], ["N", 0.4987, 0.8342, 0.6148], ["N", 0.4999, 0.3298, 0.6143], ["N", 0.6663, 0.6665, 0.6153], ["N", 0.8345, 0.0003, 0.6131], ["N", 0.6667, 0.1647, 0.6141], ["N", 0.834, 0.4983, 0.613], ["N", 0.0019, 0.834, 0.614], ["N", 0.008, 0.3383, 0.6126], ["Ga", 0.1678, 0.6677, 0.5705], ["Ga", 0.3323, 0.9994, 0.5701], ["Ga", 0.1658, 0.1665, 0.5706], ["Ga", 0.3341, 0.5011, 0.5711], ["Ga", 0.4992, 0.8329, 0.5707], ["Ga", 0.5, 0.3331, 0.5705], ["Ga", 0.6664, 0.6661, 0.571], ["Ga", 0.8338, 0.9995, 0.5698], ["Ga", 0.6662, 0.1663, 0.5701], ["Ga", 0.8337, 0.5, 0.5699], ["Ga", 0.0007, 0.8336, 0.5706], ["Ga", 0.0022, 0.3349, 0.5697], ["N", 0.0, 0.5, 0.5559], ["N", 0.1667, 0.8333, 0.5559], ["N", 0.0, 0.0, 0.5559], ["N", 0.1667, 0.3333, 0.5559], ["N", 0.3333, 0.6667, 0.5559], ["N", 0.3333, 0.1667, 0.5559], ["N", 0.5, 0.5, 0.5559], ["N", 0.6667, 0.8333, 0.5559], ["N", 0.5, 0.0, 0.5559], ["N", 0.6667, 0.3333, 0.5559], ["N", 0.8333, 0.6667, 0.5559], ["N", 0.8333, 0.1667, 0.5559], ["Ga", 0.0, 0.5, 0.5121], ["Ga", 0.1667, 0.8333, 0.5121], ["Ga", 0.0, 0.0, 0.5121], ["Ga", 0.1667, 0.3333, 0.5121], ["Ga", 0.3333, 0.6667, 0.5121], ["Ga", 0.3333, 0.1667, 0.5121], ["Ga", 0.5, 0.5, 0.5121], ["Ga", 0.6667, 0.8333, 0.5121], ["Ga", 0.5, 0.0, 0.5121], ["Ga", 0.6667, 0.3333, 0.5121], ["Ga", 0.8333, 0.6667, 0.5121], ["Ga", 0.8333, 0.1667, 0.5121], ["N", 0.1667, 0.6667, 0.4977], ["N", 0.3333, 1.0, 0.4977], ["N", 0.1667, 0.1667, 0.4977], ["N", 0.3333, 0.5, 0.4977], ["N", 0.5, 0.8333, 0.4977], ["N", 0.5, 0.3333, 0.4977], ["N", 0.6667, 0.6667, 0.4977], ["N", 0.8333, 1.0, 0.4977], ["N", 0.6667, 0.1667, 0.4977], ["N", 0.8333, 0.5, 0.4977], ["N", 0.0, 0.8333, 0.4977], ["N", 1.0, 0.3333, 0.4977], ["Ga", 0.1667, 0.6667, 0.4539], ["Ga", 0.3333, 1.0, 0.4539], ["Ga", 0.1667, 0.1667, 0.4539], ["Ga", 0.3333, 0.5, 0.4539], ["Ga", 0.5, 0.8333, 0.4539], ["Ga", 0.5, 0.3333, 0.4539], ["Ga", 0.6667, 0.6667, 0.4539], ["Ga", 0.8333, 1.0, 0.4539], ["Ga", 0.6667, 0.1667, 0.4539], ["Ga", 0.8333, 0.5, 0.4539], ["Ga", 0.0, 0.8333, 0.4539], ["Ga", 1.0, 0.3333, 0.4539], ["N", 0.0, 0.5, 0.4396], ["N", 0.1667, 0.8333, 0.4396], ["N", 0.0, 0.0, 0.4396], ["N", 0.1667, 0.3333, 0.4396], ["N", 0.3333, 0.6667, 0.4396], ["N", 0.3333, 0.1667, 0.4396], ["N", 0.5, 0.5, 0.4396], ["N", 0.6667, 0.8333, 0.4396], ["N", 0.5, 0.0, 0.4396], ["N", 0.6667, 0.3333, 0.4396], ["N", 0.8333, 0.6667, 0.4396], ["N", 0.8333, 0.1667, 0.4396], ["Ga", 0.0, 0.5, 0.3957], ["Ga", 0.1667, 0.8333, 0.3957], ["Ga", 0.0, 0.0, 0.3957], ["Ga", 0.1667, 0.3333, 0.3957], ["Ga", 0.3333, 0.6667, 0.3957], ["Ga", 0.3333, 0.1667, 0.3957], ["Ga", 0.5, 0.5, 0.3957], ["Ga", 0.6667, 0.8333, 0.3957], ["Ga", 0.5, 0.0, 0.3957], ["Ga", 0.6667, 0.3333, 0.3957], ["Ga", 0.8333, 0.6667, 0.3957], ["Ga", 0.8333, 0.1667, 0.3957], ["N", 0.1667, 0.6667, 0.3814], ["N", 0.3333, 1.0, 0.3814], ["N", 0.1667, 0.1667, 0.3814], ["N", 0.3333, 0.5, 0.3814], ["N", 0.5, 0.8333, 0.3814], ["N", 0.5, 0.3333, 0.3814], ["N", 0.6667, 0.6667, 0.3814], ["N", 0.8333, 1.0, 0.3814], ["N", 0.6667, 0.1667, 0.3814], ["N", 0.8333, 0.5, 0.3814], ["N", 0.0, 0.8333, 0.3814], ["N", 1.0, 0.3333, 0.3814], ["H", 0.3333, 1.0, 0.3586], ["H", 0.1667, 0.1667, 0.3586], ["H", 0.3333, 0.5, 0.3586], ["H", 0.5, 0.8333, 0.3586], ["H", 0.6667, 0.6667, 0.3586], ["H", 0.6667, 0.1667, 0.3586], ["H", 0.8333, 0.5, 0.3586], ["H", 0.0, 0.8333, 0.3586], ["H", 1.0, 0.3333, 0.3586], ["Ga", 0.9913, 0.5015, 0.9984], ["Ga", 0.1639, 0.8312, 0.9993], ["Ga", 0.0064, 0.0015, 0.0022], ["Ga", 0.1695, 0.3333, 0.9989], ["Ga", 0.3234, 0.6609, 0.9992], ["Ga", 0.3328, 0.1669, 0.9995], ["Ga", 0.4979, 0.503, 0.9988], ["Ga", 0.6696, 0.8346, 0.9999], ["Ga", 0.4981, 0.9975, 0.9988], ["Ga", 0.6621, 0.3335, 0.0003], ["Ga", 0.8333, 0.6698, 0.0002], ["Ga", 0.8337, 0.1674, 0.0073], ["N", 0.1603, 0.6626, 0.0147], ["N", 0.3336, 0.9991, 0.0136], ["N", 0.1694, 0.1686, 0.0155], ["N", 0.3317, 0.5011, 0.0148], ["N", 0.4978, 0.8302, 0.0125], ["N", 0.4971, 0.3351, 0.0141], ["N", 0.6665, 0.6687, 0.0143], ["N", 0.8363, 0.0016, 0.0153], ["N", 0.6647, 0.1658, 0.0143], ["N", 0.8273, 0.5, 0.0146], ["N", 0.9994, 0.8318, 0.0154], ["N", 0.0005, 0.337, 0.0131], ["Ga", 0.166, 0.6663, 0.0578], ["Ga", 0.3328, 0.9997, 0.0575], ["Ga", 0.1679, 0.1676, 0.0584], ["Ga", 0.3337, 0.5005, 0.0578], ["Ga", 0.499, 0.8322, 0.0572], ["Ga", 0.4989, 0.334, 0.0577], ["Ga", 0.6664, 0.6662, 0.0578], ["Ga", 0.8338, 0.9986, 0.0592], ["Ga", 0.6645, 0.1666, 0.0587], ["Ga", 0.8329, 0.5005, 0.058], ["Ga", 0.0001, 0.8323, 0.0584], ["Ga", 0.0028, 0.3365, 0.0581], ["N", 0.0, 0.5, 0.0725], ["N", 0.1667, 0.8333, 0.0725], ["N", 0.0, 0.0, 0.0725], ["N", 0.1667, 0.3333, 0.0725], ["N", 0.3333, 0.6667, 0.0725], ["N", 0.3333, 0.1667, 0.0725], ["N", 0.5, 0.5, 0.0725], ["N", 0.6667, 0.8333, 0.0725], ["N", 0.5, 0.0, 0.0725], ["N", 0.6667, 0.3333, 0.0725], ["N", 0.8333, 0.6667, 0.0725], ["N", 0.8333, 0.1667, 0.0725], ["Ga", 0.0, 0.5, 0.1163], ["Ga", 0.1667, 0.8333, 0.1163], ["Ga", 0.0, 0.0, 0.1163], ["Ga", 0.1667, 0.3333, 0.1163], ["Ga", 0.3333, 0.6667, 0.1163], ["Ga", 0.3333, 0.1667, 0.1163], ["Ga", 0.5, 0.5, 0.1163], ["Ga", 0.6667, 0.8333, 0.1163], ["Ga", 0.5, 0.0, 0.1163], ["Ga", 0.6667, 0.3333, 0.1163], ["Ga", 0.8333, 0.6667, 0.1163], ["Ga", 0.8333, 0.1667, 0.1163], ["N", 0.1667, 0.6667, 0.1307], ["N", 0.3333, 1.0, 0.1307], ["N", 0.1667, 0.1667, 0.1307], ["N", 0.3333, 0.5, 0.1307], ["N", 0.5, 0.8333, 0.1307], ["N", 0.5, 0.3333, 0.1307], ["N", 0.6667, 0.6667, 0.1307], ["N", 0.8333, 1.0, 0.1307], ["N", 0.6667, 0.1667, 0.1307], ["N", 0.8333, 0.5, 0.1307], ["N", 0.0, 0.8333, 0.1307], ["N", 1.0, 0.3333, 0.1307], ["Ga", 0.1667, 0.6667, 0.1745], ["Ga", 0.3333, 1.0, 0.1745], ["Ga", 0.1667, 0.1667, 0.1745], ["Ga", 0.3333, 0.5, 0.1745], ["Ga", 0.5, 0.8333, 0.1745], ["Ga", 0.5, 0.3333, 0.1745], ["Ga", 0.6667, 0.6667, 0.1745], ["Ga", 0.8333, 1.0, 0.1745], ["Ga", 0.6667, 0.1667, 0.1745], ["Ga", 0.8333, 0.5, 0.1745], ["Ga", 0.0, 0.8333, 0.1745], ["Ga", 1.0, 0.3333, 0.1745], ["N", 0.0, 0.5, 0.1888], ["N", 0.1667, 0.8333, 0.1888], ["N", 0.0, 0.0, 0.1888], ["N", 0.1667, 0.3333, 0.1888], ["N", 0.3333, 0.6667, 0.1888], ["N", 0.3333, 0.1667, 0.1888], ["N", 0.5, 0.5, 0.1888], ["N", 0.6667, 0.8333, 0.1888], ["N", 0.5, 0.0, 0.1888], ["N", 0.6667, 0.3333, 0.1888], ["N", 0.8333, 0.6667, 0.1888], ["N", 0.8333, 0.1667, 0.1888], ["Ga", 0.0, 0.5, 0.2327], ["Ga", 0.1667, 0.8333, 0.2327], ["Ga", 0.0, 0.0, 0.2327], ["Ga", 0.1667, 0.3333, 0.2327], ["Ga", 0.3333, 0.6667, 0.2327], ["Ga", 0.3333, 0.1667, 0.2327], ["Ga", 0.5, 0.5, 0.2327], ["Ga", 0.6667, 0.8333, 0.2327], ["Ga", 0.5, 0.0, 0.2327], ["Ga", 0.6667, 0.3333, 0.2327], ["Ga", 0.8333, 0.6667, 0.2327], ["Ga", 0.8333, 0.1667, 0.2327], ["N", 0.1667, 0.6667, 0.247], ["N", 0.3333, 1.0, 0.247], ["N", 0.1667, 0.1667, 0.247], ["N", 0.3333, 0.5, 0.247], ["N", 0.5, 0.8333, 0.247], ["N", 0.5, 0.3333, 0.247], ["N", 0.6667, 0.6667, 0.247], ["N", 0.8333, 1.0, 0.247], ["N", 0.6667, 0.1667, 0.247], ["N", 0.8333, 0.5, 0.247], ["N", 0.0, 0.8333, 0.247], ["N", 1.0, 0.3333, 0.247], ["H", 0.3333, 1.0, 0.2699], ["H", 0.1667, 0.1667, 0.2699], ["H", 0.3333, 0.5, 0.2699], ["H", 0.5, 0.8333, 0.2699], ["H", 0.6667, 0.6667, 0.2699], ["H", 0.6667, 0.1667, 0.2699], ["H", 0.8333, 0.5, 0.2699], ["H", 0.0, 0.8333, 0.2699], ["H", 1.0, 0.3333, 0.2699], ["Ti", 0.8604, 0.5096, 0.6869], ["Zr", 0.3279, 0.4939, 0.7663], ["Zr", 0.9532, 0.3444, 0.759], ["O", 0.9736, 0.2112, 0.7171], ["Ti", 0.1635, 0.7776, 0.8243], ["O", 0.5524, 0.0153, 0.7827], ["Zr", 0.8934, 0.8514, 0.8076], ["Zr", 0.1252, 0.6514, 0.9324], ["Ti", 0.0381, 0.134, 0.75], ["O", 0.1524, 0.8011, 0.9597], ["O", 0.8272, 0.6807, 0.9583], ["O", 0.2838, 0.6347, 0.7424], ["O", 0.3032, 0.1371, 0.6694], ["O", 0.9535, 0.5148, 0.778], ["O", 0.312, 0.3373, 0.9084], ["O", 0.5239, 0.7674, 0.8522], ["Zr", 0.1757, 0.6593, 0.7054], ["O", 0.0044, 0.8809, 0.8949], ["O", 0.6661, 0.0643, 0.7061], ["O", 0.738, 0.645, 0.9026], ["O", 0.5217, 0.0092, 0.9575], ["O", 0.6674, 0.8692, 0.6687], ["O", 0.4649, 0.0032, 0.6694], ["N", 0.8896, 0.9398, 0.729], ["Zr", 0.4188, 0.8208, 0.765], ["N", 0.5654, 0.7981, 0.7351], ["Zr", 0.9062, 0.6782, 0.8675], ["N", 0.3647, 0.1517, 0.7811], ["Zr", 0.449, 0.0766, 0.8132], ["O", 0.747, 0.8963, 0.7863], ["N", 0.518, 0.248, 0.8439], ["O", 0.6972, 0.3346, 0.669], ["O", 0.4942, 0.5282, 0.9586], ["Zr", 0.9559, 0.8173, 0.7008], ["Zr", 0.8312, 0.5854, 0.7582], ["O", 0.7819, 0.3741, 0.7239], ["Ti", 0.6226, 0.5028, 0.8073], ["N", 0.6498, 0.3971, 0.777], ["Zr", 0.7552, 0.074, 0.8021], ["N", 0.5584, 0.0401, 0.8978], ["O", 0.3355, 0.1593, 0.9579], ["Ti", 0.6414, 0.7204, 0.879], ["N", 0.0621, 0.8511, 0.8399], ["Ti", 0.0763, 0.4344, 0.8692], ["N", 0.0163, 0.5065, 0.6695], ["N", 0.3271, 0.1093, 0.897], ["O", 0.4142, 0.4106, 0.7374], ["Ti", 0.3182, 0.0015, 0.6938], ["O", 0.2093, 0.8047, 0.9004], ["O", 0.1589, 0.9234, 0.7206], ["Ti", 0.6456, 0.2231, 0.8688], ["Ti", 0.3995, 0.5728, 0.8327], ["Ti", 0.721, 0.7945, 0.7497], ["N", 0.7572, 0.9121, 0.8998], ["Ti", 0.1902, 0.1877, 0.9362], ["O", 0.1857, 0.1669, 0.8496], ["Zr", 0.8826, 0.448, 0.8219], ["O", 0.1904, 0.1548, 0.7323], ["O", 0.881, 0.1947, 0.6651], ["N", 0.1891, 0.3258, 0.9578], ["O", 0.283, 0.6337, 0.9582], ["N", 0.7235, 0.6663, 0.784], ["Ti", 0.6425, 0.2199, 0.7036], ["N", 0.8499, 0.6531, 0.6695], ["Zr", 0.5099, 0.8534, 0.6953], ["Zr", 0.8355, 0.03, 0.695], ["O", 0.7177, 0.8789, 0.9596], ["O", 0.3566, 0.8704, 0.7203], ["Zr", 0.1788, 0.9828, 0.7649], ["O", 0.031, 0.9991, 0.962], ["Zr", 0.8821, 0.8701, 0.933], ["O", 0.0223, 0.1026, 0.915], ["O", 0.6217, 0.3233, 0.9039], ["N", 0.1895, 0.3425, 0.6721], ["Zr", 0.7702, 0.5012, 0.9321], ["O", 0.6478, 0.3262, 0.9592], ["N", 0.2127, 0.4515, 0.8415], ["O", 0.9959, 0.7841, 0.7774], ["O", 0.8302, 0.3433, 0.8635], ["O", 0.2696, 0.8701, 0.787], ["N", 0.132, 0.3288, 0.7713], ["O", 0.9509, 0.5035, 0.9579], ["O", 0.7961, 0.7948, 0.8523], ["Zr", 0.948, 0.0344, 0.8739], ["N", 0.0544, 0.5975, 0.8443], ["Zr", 0.4872, 0.1506, 0.9296], ["O", 0.9854, 0.6456, 0.7177], ["Ti", 0.0353, 0.3455, 0.6861], ["O", 0.0742, 0.4594, 0.7205], ["N", 0.3316, 0.9137, 0.8463], ["Zr", 0.341, 0.5078, 0.9322], ["O", 0.4981, 0.5269, 0.8638], ["O", 0.8169, 0.1435, 0.76], ["N", 0.9192, 0.2838, 0.8082], ["O", 0.0029, 0.2435, 0.8678], ["O", 0.9607, 0.9677, 0.67], ["Ti", 0.4787, 0.2884, 0.7556], ["Zr", 0.3732, 0.2859, 0.8678], ["O", 0.1723, 0.8369, 0.6714], ["Zr", 0.0887, 0.2467, 0.8184], ["N", 0.7756, 0.5509, 0.8346], ["Ti", 0.4989, 0.9209, 0.8624], ["O", 0.7722, 0.6758, 0.7258], ["O", 0.9031, 0.0441, 0.8292], ["N", 0.426, 0.4619, 0.8042], ["N", 0.6193, 0.0698, 0.8391], ["O", 0.385, 0.675, 0.7961], ["N", 0.0518, 0.0482, 0.7853], ["N", 0.4688, 0.187, 0.7176], ["O", 0.4919, 0.7121, 0.9117], ["Ti", 0.2053, 0.9381, 0.8795], ["O", 0.3364, 0.6919, 0.6729], ["Zr", 0.3394, 0.3135, 0.6951], ["Zr", 0.5978, 0.9049, 0.9271], ["O", 0.9368, 0.5773, 0.905], ["O", 0.4838, 0.4516, 0.6701], ["O", 0.1693, 0.5126, 0.9043]]}, "definitions": "The barrier for holes is the channel's valence edge less the insulator's, and that for electrons is the insulator's conduction edge less the channel's. By our own rule, the glass's valence edge passes over one filled level for every 20 anions, which in oxides usually puts it 0.2 to 0.7 eV under the highest, and with nitrogen can put it further. Its conduction edge passes over up to as many empty levels that are spread over fewer than ten atoms.", "run_times": ["r²SCAN and HSE06 on the channel's crystal (4 atoms): 11 s on 16 vCPUs (Intel Xeon).", "melt, quench and vibrations of the glass with PET-MAD, 6 runs (104 atoms): 2,060 to 2,175 s each on 4 vCPUs (AMD EPYC).", "r²SCAN relaxation of the glass in the DFT code, 6 runs (104 atoms): 117 to 551 s each on 16 vCPUs (AMD EPYC, Intel Xeon).", "levels of the glass in the DFT code, once with HSE06 and twice with dielectric-dependent PBE0, 6 runs (104 atoms): 283 to 658 s each on 16 vCPUs (AMD EPYC, Intel Xeon).", "melt and quench of the insulator on the channel with PET-MAD, 10 runs (285 atoms): 1,115 to 1,453 s each on 16 vCPUs (AMD EPYC, Intel Xeon).", "r²SCAN relaxation of the stack in the DFT code, 10 runs (375 atoms): 290 to 982 s each on 16 vCPUs (AMD EPYC, Intel Xeon)."]}